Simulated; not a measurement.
{"formula": "BaTeO4", "space_group": "P2_1/c", "property": "band gap", "method": {"name": "HSE06, without phonons or spin–orbit coupling, but for the values that name the coupling", "program": "dft"}, "notes": ["The change that spin–orbit coupling makes to the gap is from HSE06 made self-consistent with it."], "structure": {"cell": {"a": 5.957, "b": 5.045, "c": 14.485, "beta": 110.81}, "sites": [["Ba", "4e", 0.1523, 0.1885, 0.1619], ["Te", "4e", 0.4163, 0.2492, 0.4329], ["O", "4e", 0.1089, 0.1438, 0.3529], ["O", "4e", 0.286, 0.5687, 0.4744], ["O", "4e", 0.3912, 0.0746, 0.5537], ["O", "4e", 0.4911, 0.1303, 0.827]], "relaxed_in": "r²SCAN", "starting_structure": "a measured one from the Crystallography Open Database"}, "values": {"band_gap_eV": 4.23, "gap_type": "direct", "valence_top_at": "Γ", "conduction_bottom_at": "Γ", "least_direct_gap_eV": 4.23, "band_gap_with_spin_orbit_eV": 4.23, "least_direct_gap_with_spin_orbit_eV": 4.23}, "ground_state": {"method": "r²SCAN", "program": "dft", "energy_above_hull_meV_per_atom": 0, "band_gap_eV": 3.1, "band_gap_with_spin_orbit_eV": 3.11, "magnetic_order": "none"}, "notes_on_the_results": {"on_the_method": {"known_error": "In our tests on crystals other than halides to which it gave 4 to 6 eV, HSE06 missed 14 measured band gaps by 0.4 eV on average, nearly always too narrow, and 28 edges of absorption by as much, either way."}}, "run_times": {"this_property": ["HSE06 single point, 2 runs (24 atoms): 11 s (12 k-points) and 14 s (18 k-points) on 16 vCPUs (AMD EPYC).", "HSE06+SOC single point (24 atoms, 12 k-points): 58 s on 16 vCPUs (AMD EPYC).", "Together these used 22 vCPU-minutes."]}}